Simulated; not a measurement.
{"formula": "RbGaBP2O8(OH)", "space_group": "P2_1/c", "property": "relaxed structure and formation energy", "method": {"name": "r²SCAN", "program": "dft", "known_error": "On oxides and halides in our tests, it missed measured formation enthalpies by 0.07 eV per atom and volumes by 1% on average. Its competing phases and elements may have used any of our builds. Put on one zero, their energies agreed within 0.13 meV per atom in nine of ten, but about one magnetic run in fifty ended in another state."}, "notes": ["The hull is built from a list of measured and predicted phases of these elements, in the same method. Most of those were relaxed by a learned potential and then loosely by DFT, which in a few left the potential's cell as it was.", "A label such as P1 counts that element's sites, in the structure's order.", "Our list of phases has no other structure of this formula, so none was compared.", "The gap in r²SCAN is typically 20 to 30% too narrow, by our tests."], "structure": {"cell": {"a": 9.356, "b": 8.375, "c": 9.569, "beta": 103.07}, "sites": [["Rb", "4e", 0.1898, 0.106, 0.0607], ["Ga", "4e", 0.2039, 0.6548, 0.934], ["H", "4e", 0.3957, 0.0668, 0.5036], ["B", "4e", 0.3339, 0.0553, 0.6979], ["P", "4e", 0.0711, 0.5628, 0.2075], ["P", "4e", 0.4172, 0.7367, 0.7222], ["O", "4e", 0.0782, 0.5136, 0.8035], ["O", "4e", 0.0812, 0.6606, 0.0758], ["O", "4e", 0.1026, 0.6593, 0.3467], ["O", "4e", 0.189, 0.0753, 0.7284], ["O", "4e", 0.3092, 0.0449, 0.5392], ["O", "4e", 0.3494, 0.6278, 0.8164], ["O", "4e", 0.3505, 0.7147, 0.5638], ["O", "4e", 0.4117, 0.5858, 0.2683], ["O", "4e", 0.4151, 0.2003, 0.7494]], "relaxed_in": "r²SCAN", "before_relaxation": {"source": "a measured one from the Crystallography Open Database", "space_group": "P2_1/c", "cell": {"a": 9.321, "b": 8.369, "c": 9.537, "beta": 102.53}, "sites": [["Rb", "4e", 0.1909, 0.1056, 0.058], ["Ga", "4e", 0.2057, 0.6539, 0.9309], ["H", "4e", 0.3972, 0.0606, 0.5215], ["B", "4e", 0.3341, 0.0566, 0.6958], ["P", "4e", 0.0713, 0.5644, 0.2062], ["P", "4e", 0.4186, 0.738, 0.7182], ["O", "4e", 0.0791, 0.5099, 0.8051], ["O", "4e", 0.0847, 0.6625, 0.0764], ["O", "4e", 0.1034, 0.6596, 0.3457], ["O", "4e", 0.1867, 0.0756, 0.7255], ["O", "4e", 0.3139, 0.0461, 0.5377], ["O", "4e", 0.3453, 0.6275, 0.807], ["O", "4e", 0.3569, 0.7188, 0.5591], ["O", "4e", 0.4112, 0.5849, 0.2666], ["O", "4e", 0.4141, 0.2017, 0.7509]]}}, "values": {"formation_energy_eV_per_atom": -2.324, "energy_above_hull_meV_per_atom": 0, "cohesive_energy_eV_per_atom": 5.29, "band_gap_eV": 5.72, "gap_is_direct": false, "least_direct_gap_eV": 5.73, "density_g_per_cm3": 3.39, "volume_Å3_per_atom": 12.17, "magnetic_order": "none", "dimensions_of_bonding": 3, "is_polar": false, "nearest_neighbours_Å": {"H–O": 0.96, "B–O": 1.46, "P–O": 1.51, "Ga–O": 1.91, "Rb–O": 2.93}, "neighbours": {"Rb": "10 O at 2.93 to 3.23 Å [1 more O at 3.72 Å]", "Ga": "6 O at 1.91 to 2.08 Å [GaO₆ octahedron, angles 83 to 101°]", "H": "1 O at 0.96 Å, facing 1 O at 2.66 Å (O–H···O 121°)", "B": "4 O (2 at 1.46, 1 at 1.47 and 1 at 1.49 Å)", "P1 and P2": "4 O at 1.51 to 1.58 Å", "O1, O2, O6 and O7": "1 P at 1.51 to 1.52 Å, 1 Ga at 1.92 to 1.97 Å (P–O–Ga 130 to 136°) and 1 Rb at 2.93 to 3.23 Å", "O3": "1 P at 1.53 Å, 1 Ga at 1.91 Å (P–O–Ga 142°) and 2 Rb at 3.01 and 3.09 Å", "O4": "1 B at 1.46 Å, 1 P at 1.58 Å (B–O–P 123°) and 2 Rb at 3.12 and 3.19 Å", "O5": "1 H at 0.96 Å, 1 B at 1.49 Å, 1 Ga at 2.08 Å (B–O–Ga 119°) and 1 Rb at 3.15 Å", "O8": "1 B at 1.47 Å and 1 P at 1.56 Å (B–O–P 133°)", "O9": "1 B at 1.46 Å, 1 P at 1.56 Å (B–O–P 130°) and 1 Rb at 2.93 Å"}, "shortest_distances_of_other_pairs_Å": {"Rb–B": 3.28, "Rb–P": 3.6, "Rb–Rb": 3.91, "Rb–Ga": 3.98}, "lowest_mixture_of_other_formulas": [{"formula": "RbGaP2O7", "space_group": "P2_1/c", "share_of_atoms": 0.564, "formation_energy_eV_per_atom": -2.408, "structure_is_by_analogy": true}, {"formula": "RbB5O7(OH)2·H2O", "space_group": "P2_1/c", "share_of_atoms": 0.205, "formation_energy_eV_per_atom": -2.145, "structure_is_by_analogy": true}, {"formula": "RbGa2(PO4)2(OH)·2H2O", "space_group": "P2_1/c", "share_of_atoms": 0.108, "formation_energy_eV_per_atom": -1.911, "structure_is_from": "the Materials Project"}, {"formula": "BPO4", "space_group": "I-4", "share_of_atoms": 0.092, "formation_energy_eV_per_atom": -2.48, "structure_is_from": "the Materials Project"}, {"formula": "GaPO4", "space_group": "P3_121", "share_of_atoms": 0.031, "formation_energy_eV_per_atom": -2.312, "structure_is_from": "the Materials Project"}], "energy_above_that_mixture_meV_per_atom": -19}, "measured": ["Measured at 295 K: a = 9.321 Å, b = 8.369 Å, c = 9.537 Å and β = 102.53° (Mi et al., Zeitschrift für Kristallographie - New Crystal Structures, 2003; COD 8100300). The relaxed volume is 0.6% larger. In the measured cell, the relaxed fractional coordinates put every atom but H within 0.09 Å of its measured place, and every H within 0.18 Å. A measured place of H is often rough, above all where it was found with X-rays, which hardly see H and put it too near the atom that it is bonded to.", "Measured: volume 12.10 Å³/atom (295 K, diffraction)."], "notes_on_the_results": {"notes": ["DFT reaches this structure both by itself and after a learned potential has taken the relaxation's first steps. No distortion of lower symmetry was looked for, except any that an order of spins or orbitals brings, so the crystal may be unstable against one.", "Through its 6 O, Ga shares corners with 1 B and 5 P. Through its 4 O, B shares corners with 1 Ga and 3 P. Through its 4 O, P1 shares corners with 3 Ga and 1 B. Through its 4 O, P2 shares corners with 2 Ga and 2 B. That count leaves out Rb.", "The formation energy is relative to bcc Rb, α-Ga, H₂ molecules, α-rhombohedral B, black P (measured enthalpies usually start from red P or else from white P, which lies higher) and O₂ molecules.", "The relaxed crystal is itself among the listed phases, one from the Materials Project, and the Materials Project or the COD lists a sample in its space group.", "No moments survive from a start with parallel spins.", "The band gap is indirect, from the zone-boundary point k = (0.5, 0, 0) to Γ. The least direct gap lies at Γ. Here k is in the reciprocal axes of the conventional cell."]}, "run_times": {"relaxation_and_ground_state": ["The learned potential PET-MAD, first guess at the structure, which DFT may not use (60 atoms): 22 s on 4 vCPUs (AMD EPYC).", "r²SCAN single point, 3 runs (60 atoms): from 15 s to 29 s (both of those: 18 k-points, spin-polarised) on 16 vCPUs (AMD EPYC), summing to 66 s.", "r²SCAN relaxation, 2 runs (60 atoms): 25 s (8 k-points, 11 steps) and 32 s (18 k-points, 8 steps) on 16 vCPUs (AMD EPYC).", "r²SCAN single point with band energies, 3 runs (60 atoms, 18 k-points): from 10 s (bands at 10 k-points) to 29 s (bands at 47 k-points) on 16 vCPUs (AMD EPYC), summing to 60 s.", "Together these used 50 vCPU-minutes."]}}